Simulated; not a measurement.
{"formula": "YSc2CuAl3Ge2", "space_group": "Amm2", "property": "electric field gradients and quadrupole couplings", "method": {"name": "r²SCAN", "program": "dft", "known_error": "In our tests on 74 crystals, 83 quadrupole couplings of various elements lay typically 10% from the measured ones, and within 25% four times in five, though small ones can be far off."}, "notes": ["The gradients are for atoms at rest. Vzz is the tensor's principal value of largest size. A coupling is the size of eQVzz/h, for the isotope's tabulated quadrupole moment Q (Stone, IAEA, INDC(NDS)-0833, 2021). A site's number counts its element's sites in the structure's order."], "structure": {"cell": {"a": 4.033, "b": 11.861, "c": 6.768}, "sites": [["Y", "2a", 0, 0, 0], ["Sc", "4d", 0, 0.202, 0.3952], ["Cu", "2a", 0, 0, 0.5803], ["Al", "2b", 0.5, 0, 0.3588], ["Al", "4e", 0.5, 0.1176, 0.7089], ["Ge", "4e", 0.5, 0.1722, 0.0969]], "relaxed_in": "r²SCAN", "starting_structure": "a calculated one from the Open Quantum Materials Database"}, "values": {"sites": {"Y": {"Vzz_1e21_V_per_m2": 1.74, "asymmetry": 0.35}, "Sc": {"Vzz_1e21_V_per_m2": 0.61, "asymmetry": 0.07, "isotope": "45Sc", "quadrupole_coupling_size_MHz": 3.26, "highest_NQR_line_MHz": 0.698}, "Cu": {"Vzz_1e21_V_per_m2": -1.69, "asymmetry": 0.32, "Vzz_axis": "along a", "isotope": "63Cu", "quadrupole_coupling_size_MHz": 8.97, "highest_NQR_line_MHz": 4.56}, "Al1": {"Vzz_1e21_V_per_m2": -1.18, "asymmetry": 0.11, "isotope": "27Al", "quadrupole_coupling_size_MHz": 4.17, "highest_NQR_line_MHz": 1.25}, "Al2": {"Vzz_1e21_V_per_m2": 0.91, "asymmetry": 0.47, "isotope": "27Al", "quadrupole_coupling_size_MHz": 3.22, "highest_NQR_line_MHz": 0.929}, "Ge": {"Vzz_1e21_V_per_m2": -7.91, "asymmetry": 0.29, "isotope": "73Ge", "quadrupole_coupling_size_MHz": 37.5, "highest_NQR_line_MHz": 6.2}}}, "ground_state": {"method": "r²SCAN", "program": "dft", "energy_above_hull_meV_per_atom": 9, "magnetic_order": "none"}, "notes_on_the_results": {"notes": ["By Löwdin's projections, Cu's d orbitals hold 9.68 electrons, and dxy + dx²−y² − (dxz + dyz)/2 − dz² is +0.01, with z along the axis of Vzz. These counts move charge from anions to cations, so they compare only between sites with like neighbours, and to about 0.03 electron. A positive imbalance makes Vzz more positive, but uneven p orbitals, which aren't counted, often outweigh it.", "At Y, Sc, Al1, Al2 and Ge, a coarser mesh of k-points may change the gradient by up to a quarter, or by 0.04 × 10²¹ V/m² where it is small."]}, "run_times": {"this_property": ["r²SCAN single point with electric field gradients, 2 runs (9 atoms): 19 s (1,152 k-points) and 34 s (2,496 k-points) on 16 vCPUs (AMD EPYC).", "r²SCAN single point (9 atoms, 540 k-points): 31 s on 4 vCPUs (Intel Xeon).", "Together these used 16 vCPU-minutes."]}}